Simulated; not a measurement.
{"material": "amorphous Zr₆₄Ti₁₇Al₁₂W₇", "family": "amorphous metals", "design": {"base": "Zr", "second": "Ti", "second_percent": 17, "third": "Al", "third_percent": 12, "fourth": "W", "fourth_percent": 7}, "nominal_atomic_percent": {"Al": 12.0, "Ti": 17.0, "W": 7.0, "Zr": 64.0}, "method": "One cell of this glass, which learned potentials quenched from the melt and DFT then relaxed. One cell's values scatter about the glass's. So fast a quench leaves more disorder than a real glass has, and the composition may really crystallise or unmix. VASP then calculated the cells in r²SCAN at one k-point, without spin. A cell counts as relaxed if no force is over 0.15 eV/Å. For the moduli, our DFT code relaxed the atoms of this cell further, to a tolerance of 0.01 eV/Å, in r²SCAN at one k-point, at VASP's volume and with spin treated as in VASP. Atoms moved by up to 0.64 Å, so the moduli are of a slightly different structure from the other values'. Our DFT code then relaxed the atoms again under each of six strains, at ±1%. A cell gives no moduli if an atom then moves by over 0.15 Å. One k-point is coarse for a metal, so a finer mesh could move the moduli either way. The moduli are Voigt's averages, an upper bound. Neighbours are counted within the mean of their solid-angle shells, and their means are over the atoms. The mean bond length averages each kind of bond's median. The formation energy is from the elements' crystals and molecules, whose runs had their own cutoff and k-meshes, with no correction.", "check_against_measurements": {"summary": "Against measurements on amorphous metals, this method's mean error, and its root-mean-square error in a change, were: density 3% high and 9% (31 cases); Young's modulus 9% low and 17% (58 cases, and 2 with no value). Over amorphous materials of all sorts, they were 1% high and 2% for 50 bond lengths, and 1% high and 13% for 53 coordination numbers. No formation energy or thermal conductivity was compared. Magnetisations were compared almost only for alloys rich in Fe, Co and Ni. The spins start parallel, so a dilute alloy can keep a moment here and really be no ferromagnet, as Co₄₅Y₅₅ did, with 0.12 T. Moduli for which DFT relaxed the atoms under strain, as here, weren't compared with measurements. In those that were, a learned potential proposed how the atoms shift, which relaxes them less fully, and so gives stiffer values. So this record's method is probably further below measured moduli, on average, than that comparison shows.", "properties": {"density": {"bar": "missed, with an error in a change of 9%, against a bar of 5.5% and 80% for predicting no change", "least_change_taken_as_resolved": "10%"}, "Young's modulus": {"bar": "unchecked", "least_change_taken_as_resolved": "22%"}}}, "atoms_in_the_cell": {"Al": 12, "Ti": 17, "W": 7, "Zr": 64}, "density_g_per_cm3": 6.591, "youngs_modulus_gpa": 66.62, "mean_coordination": 12.36, "mean_bond_length_angstrom": 3.093, "formation_energy_ev_per_atom": 0.015, "bulk_modulus_gpa": 100.137, "shear_modulus_gpa": 23.979, "failures": [], "structure_from_the_learned_potential": {"cubic_cell_side_angstrom": 12.788, "positions_angstrom": {"Al": [[6.032, 1.471, 3.182], [11.858, 0.403, 7.178], [10.969, 4.633, 10.614], [9.055, 4.245, 0.369], [5.939, 8.739, 2.401], [9.329, 3.609, 7.793], [4.482, 2.464, 7.614], [6.067, 0.807, 5.975], [12.759, 12.43, 0.139], [11.982, 1.527, 2.102], [6.881, 12.483, 1.287], [1.04, 6.029, 7.67]], "Ti": [[10.876, 6.064, 8.139], [3.943, 9.591, 7.393], [8.412, 3.711, 10.458], [1.49, 10.235, 0.98], [4.499, 0.861, 0.657], [1.503, 2.202, 0.358], [11.188, 11.051, 8.851], [8.313, 11.73, 9.047], [6.838, 5.506, 11.983], [10.136, 12.288, 1.272], [11.97, 4.603, 0.621], [1.649, 11.094, 8.243], [8.904, 0.619, 6.8], [5.101, 6.533, 9.823], [9.763, 10.947, 6.244], [3.591, 1.172, 4.864], [0.118, 8.944, 3.137]], "W": [[10.703, 11.891, 11.21], [10.43, 10.308, 3.478], [0.169, 6.246, 2.788], [3.467, 11.74, 6.123], [12.519, 11.609, 2.772], [3.769, 10.017, 10.521], [5.8, 4.006, 9.908]], "Zr": [[8.094, 6.433, 9.471], [6.568, 2.618, 12.466], [1.704, 8.22, 5.672], [6.148, 9.251, 9.318], [2.945, 8.191, 2.254], [4.938, 6.111, 1.511], [11.258, 9.815, 0.537], [12.737, 10.848, 5.654], [2.369, 10.743, 3.817], [11.225, 8.291, 10.363], [2.074, 3.682, 6.064], [10.206, 1.334, 9.373], [9.302, 8.831, 8.099], [0.746, 10.068, 10.885], [0.176, 7.582, 0.326], [7.906, 6.762, 1.68], [0.904, 3.264, 11.047], [2.173, 0.296, 2.105], [9.643, 6.877, 12.137], [3.902, 1.839, 10.425], [8.18, 2.754, 4.988], [9.104, 5.708, 5.635], [12.284, 5.619, 5.354], [7.025, 1.623, 8.904], [3.243, 7.647, 12.041], [4.399, 10.588, 0.768], [10.961, 2.018, 12.24], [5.853, 11.805, 11.276], [2.544, 7.996, 9.156], [4.546, 12.238, 8.534], [10.657, 0.443, 4.401], [0.852, 0.869, 4.831], [6.276, 6.257, 4.387], [1.905, 1.196, 7.757], [1.934, 5.237, 0.848], [8.734, 9.902, 11.157], [2.698, 12.315, 11.568], [12.542, 3.482, 8.356], [6.924, 4.056, 2.441], [12.548, 8.654, 7.887], [11.239, 2.925, 5.771], [10.307, 4.248, 3.063], [0.173, 0.395, 10.122], [10.958, 8.237, 5.451], [5.278, 11.509, 3.676], [2.974, 4.496, 9.092], [8.112, 8.981, 4.426], [8.249, 9.975, 1.377], [6.265, 8.343, 12.269], [0.749, 3.627, 3.204], [3.977, 4.24, 12.05], [6.702, 10.891, 6.637], [5.039, 3.598, 5.013], [2.843, 5.832, 3.967], [8.406, 0.399, 11.677], [6.676, 4.577, 7.389], [0.625, 6.072, 10.551], [4.696, 8.745, 4.875], [6.908, 7.685, 6.862], [4.027, 6.327, 6.855], [10.48, 7.347, 2.583], [3.702, 3.1, 2.343], [8.123, 12.13, 4.049], [8.865, 1.815, 1.986]]}}, "structure_relaxed_by_dft": {"cubic_cell_side_angstrom": 12.768, "positions_angstrom": {"Al": [[5.88, 1.408, 3.245], [11.812, 0.552, 7.061], [10.916, 4.455, 10.616], [9.043, 4.208, 0.247], [5.914, 8.665, 2.439], [9.417, 3.635, 7.754], [4.416, 2.428, 7.569], [6.219, 0.961, 6.061], [12.749, 12.385, 0.176], [11.98, 1.463, 2.069], [6.873, 12.533, 1.282], [1.073, 5.939, 7.654]], "Ti": [[10.8, 6.08, 8.244], [4.059, 9.289, 7.609], [8.36, 3.713, 10.319], [1.493, 10.222, 0.997], [4.463, 1.001, 0.572], [1.531, 2.142, 0.362], [11.282, 11.089, 8.697], [8.411, 11.707, 8.9], [6.849, 5.53, 11.921], [10.059, 12.328, 1.311], [11.944, 4.65, 0.545], [1.778, 10.84, 8.409], [9.001, 0.876, 6.792], [5.058, 6.644, 9.835], [9.71, 11.057, 6.283], [3.649, 0.927, 5.074], [0.122, 8.944, 3.198]], "W": [[10.738, 11.868, 11.137], [10.393, 10.349, 3.435], [0.12, 6.302, 2.726], [3.185, 11.362, 6.246], [12.502, 11.63, 2.804], [3.93, 9.871, 10.587], [5.702, 3.993, 9.827]], "Zr": [[8.001, 6.459, 9.444], [6.581, 2.606, 12.29], [1.764, 8.275, 5.703], [6.375, 9.311, 9.294], [2.888, 8.158, 2.27], [4.959, 6.093, 1.538], [11.237, 9.807, 0.573], [0.055, 10.908, 5.771], [2.342, 10.776, 3.738], [11.198, 8.408, 10.302], [2.018, 3.636, 5.966], [10.263, 1.352, 9.357], [9.311, 8.893, 8.037], [0.869, 9.986, 10.99], [0.238, 7.621, 0.282], [7.876, 6.709, 1.628], [0.824, 3.149, 11.008], [2.371, 0.28, 2.151], [9.699, 6.848, 12.038], [3.801, 1.807, 10.332], [8.101, 2.929, 4.883], [9.172, 5.807, 5.677], [12.31, 5.745, 5.345], [6.987, 1.635, 8.904], [3.254, 7.529, 12.07], [4.367, 10.584, 0.792], [10.943, 1.971, 12.25], [5.85, 11.857, 11.329], [2.44, 7.864, 9.287], [4.554, 12.211, 8.484], [10.646, 0.496, 4.369], [0.844, 0.95, 4.717], [6.41, 6.197, 4.377], [1.838, 0.998, 7.679], [1.916, 5.186, 0.721], [8.732, 9.919, 11.248], [2.723, 12.308, 11.578], [12.501, 3.449, 8.29], [6.797, 3.913, 2.262], [12.563, 8.572, 7.879], [11.175, 3.044, 5.598], [10.194, 4.492, 2.984], [0.216, 0.297, 10.116], [10.945, 8.335, 5.453], [5.354, 11.334, 3.73], [2.925, 4.428, 9.115], [8.05, 9.074, 4.481], [8.184, 10.0, 1.474], [6.203, 8.379, 12.218], [0.566, 3.691, 3.098], [3.952, 4.167, 12.036], [6.627, 10.896, 6.62], [4.98, 3.635, 4.98], [2.818, 5.826, 3.961], [8.401, 0.346, 11.562], [6.758, 4.442, 7.332], [0.501, 5.982, 10.562], [4.642, 8.67, 4.958], [6.909, 7.608, 6.862], [4.088, 6.179, 6.922], [10.365, 7.514, 2.596], [3.535, 3.082, 2.487], [8.057, 12.244, 4.033], [8.887, 1.869, 2.014]]}}, "run_times": ["tight r²SCAN relaxation in our DFT code, 6 runs (100 atoms): 32 to 212 s each on 16 vCPUs (AMD EPYC, Intel Xeon).", "r²SCAN relaxations in our DFT code at a strain of each sign, 22 runs (100 atoms): 62 to 205 s each on 16 vCPUs (AMD EPYC, Intel Xeon)."]}